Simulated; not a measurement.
{"step": "Mo(CH2CHCH2)Cp(CO)2* → Mo(CH2CHCH2)Cp(CO)* + CO*", "abbreviations": {"Cp": "cyclopentadienyl, C5H5"}, "face": "Mo(321)", "about": "Part of a network of reactions for the thermal atomic layer deposition of Mo on itself. The slab was cut from the crystal at rev-vdW-DF2's lattice (a = 3.149 Å), and is 8.2 Å thick, with its lowest 45% of atoms held. It has narrow (110) terraces, between close-packed steps. In rev-vdW-DF2's tests of this slab with Cl, CO and an adatom, a finer k-mesh than the energies' moved an energy of adsorption by up to 0.02 eV (0.9%), a wider cell (where the site was the same) by 0.010 eV (0.5%), and more held layers by 0.007 eV (0.4%), where the percentages are of those energies' mean size.", "method": "Plane-wave PAW DFT in our DFT code. rev-vdW-DF2 made the structures and vibrations, from starts that learned potentials proposed, and r²SCAN+rVV10, optB88-vdW and RPBE are single points on those structures. optB88-vdW is close kin to rev-vdW-DF2, so their agreement shows little. RPBE has no dispersion, so it binds large fragments too weakly, to the slab and to each other. A star marks what is adsorbed. Energies are electronic, with no zero-point energy unless they say so. PET-MAD ran with D3 dispersion. The slab is Mo99, with its lowest 45 atoms held, in a cell of 1.67 nm² by 30 Å, with a dipole correction. Its k-mesh is 2×2 shifted for structures and 2×2 shifted for energies, which are extrapolated from a Gaussian smearing of 0.2 eV. Each energy had a search for lower electronic states. rev-vdW-DF2's also tested for a magnet, and the other methods have spin only where it found one. In a bond or a structure the slab's atoms are marked (s) and the layer's (l), and z is from the slab's highest atom under the layer alone. Atoms count as bonded within 1.22 times the sum of their covalent radii plus 0.1 Å, and hollows of different stacking aren't told apart. Wavenumbers are with the slab held still, so by the reduced mass the stretch of a bond to one of its atoms is too low, by up to about half where that atom is much the lighter. The layer is held still too, so the stretch of a heavy atom's bond to one of its light atoms can be several times too low. The layer's copies are spectators, and whatever the equation names is added to them. Every structure has that same count, which stay whole on the slab but are arranged anew, and its energy is taken against the layer alone, as its own search arranged it, which needn't be the lowest way. What is added can squeeze the spectators into the rest of a small cell, which can cost more than on a wide face at this coverage. Only a metal atom that is added, bare or in a complex, may bond to spectators, and not if one of its ligands is their like. Any other bond to one counts as another species, and so as another step. Whether such a layer would form, or last at a process's temperature, isn't tested here. Each reactant and product is at its lowest found, in a cell of its own with the whole layer. But Mo(CH2CHCH2)Cp(CO)2* was sought by landing the free molecule, so a lower form may lie behind a barrier. A path may pass through such a form, and the values still count from the given one.", "the_layer_alone_in_rev-vdW-DF2": {"copies_by_their_bonds": {"N to 3 Mo": 18}}, "search": "The learned potential PET-MAD began 18 scans and 40 guesses with the bonds half made, tried tops in 64 further arrangements of the spectators, and refined the lowest. A further search put DFT's top on the clean face among the spectators. DFT tried only the lowest few paths, and a lower one may exist. Moves between sites, of the spectators too, are taken to be faster than the step.", "known_errors": ["Against 15 barriers of small molecules on Ru, Rh, Ir and NiAl, derived from measurements (three are those of functionals that match molecular beams, one of them RPBE), the mean absolute error was 0.41 eV (46% of the mean size) in rev-vdW-DF2, 0.50 (55%) in r²SCAN+rVV10, 0.35 (39%) in optB88-vdW and 0.16 (18%) in RPBE. On average rev-vdW-DF2 put the 7 from the gas 0.56 eV (77%) too low, the 5 splittings on the surface 0.29 eV (31%) too low and the 3 recombinations 0.28 eV (22%) too high. In rev-vdW-DF2, 29 differences between them of over 0.2 eV (0.87 on average) were 58% off, and 86% had the right sign. So rev-vdW-DF2 missed our pass mark (0.2 eV and 25%, with differences under 50% off and 85% right in sign). RPBE met it. Trends between faces are barely tested. No measured case had a halogen, a precursor or a large ligand, or was on Mo or a silicide.", "In all 26 whole reactions that were checked against tabulated enthalpies (of metal halides, carbonyls and RuO₄), all four methods put the way from the gaseous precursor to the film too far uphill, by a mean 1.6 to 1.9 eV a molecule (47% to 57% of the mean size). Their spread doesn't show this error, and how it's shared among the steps is unknown.", "That check is of clean faces. Among spectators only two values were checked, water's binding among O on Ru and CO's barrier to burning among O on Rh (with 0.44 of a layer, against the measured 0.5), and the mean absolute error was 0.18 eV (20% of the mean size) in rev-vdW-DF2, 0.33 (37%) in r²SCAN+rVV10, 0.18 (21%) in optB88-vdW and 0.27 (30%) in RPBE. These are too few for a pass.", "A lower arrangement may exist. A fragment that is no step's reactant has seldom had such a start.", "Of 161 random states and tops on covered faces, a search twice as long from another seed found one lower by over 0.1 eV for 29 (18%), by 1.12 eV at most, and only a higher one for 25. It found one for 1 of the 2 that had none.", "In 14 random cases with no spin in the narrower cells, VASP's r²SCAN+rVV10 gave the saddles' heights over their two ends within 0.008 eV of this program's on average (1.0% of their mean size), and 0.04 eV at worst."], "outcome": "On the lowest proposed path DFT couldn't converge this step's saddle, so the barrier is only an estimate, which may be too high or too low. The top is no stationary point: DFT relaxed it with its reacting coordinates held where PET-MAD's path was highest, and with springs on any other bond within the adsorbate that was about to part. Its distances from the slab were held too, as a first relaxation slid away from that point or was otherwise unsound. ", "top_above_the_reactants_eV": {"clean": {"rev-vdW-DF2": 0.5, "r²SCAN+rVV10": 0.5, "optB88-vdW": 0.46, "RPBE": 0.37}}, "top_above_the_free_molecule_eV": {"clean": {"rev-vdW-DF2": -5.19, "r²SCAN+rVV10": -5.85, "optB88-vdW": -4.72, "RPBE": -1.98}}, "in_rev-vdW-DF2": {"apart": {"Mo(CH2CHCH2)Cp(CO)2*": "it lies clear of the slab"}, "at_the_top": {"bonds_to_the_slab_Å": {"C22–Mo(s)": [1.97]}, "own_bonds_Å": {"Mo1–C2": 2.32, "Mo1–C5": 2.2, "C2–C5": 1.42, "Mo1–C7": 2.21, "C5–C7": 1.43, "Mo1–C10": 2.35, "Mo1–C12": 2.37, "C10–C12": 1.42, "Mo1–C14": 2.36, "C12–C14": 1.43, "Mo1–C16": 2.33, "C14–C16": 1.43, "Mo1–C18": 2.34, "C10–C18": 1.42, "C16–C18": 1.43, "Mo1–C20": 1.93, "C20–O21": 1.2, "C22–O23": 1.18}, "bader_charge_e": -0.65, "bader_charges_e": {"Mo1": 1.27, "C2": -0.13, "C5": -0.13, "C7": -0.23, "C10": -0.13, "C12": -0.13, "C14": -0.12, "C16": -0.15, "C18": -0.15, "C20": 0.58, "O21": -1.19, "C22": 0.69, "O23": -1.17}, "work_function_eV": {"the_layer_alone": 2.89, "with_it": 3.35}, "to_the_nearest_spectators_Å": ["O21–H(l) 1.90", "H19–H(l) 1.99", "H19–H(l) 2.05"]}}, "notes": ["Mo(CH2CHCH2)Cp(CO)2* is bound differently on the clean face (Mo to 6 Mo; C to 3 Mo (×3); H to 1 Mo (×3); C to 1 Mo (×6); C to 2 Mo; O to 1 Mo (×2)), so the two faces' values are of unlike states.", "The two faces' tops are bound in unlike ways, so their difference includes a change of path.", "In RPBE the reactant lies above the free molecule at this structure, so barriers and rates from that state mean little there."], "doubts": ["Some of these results are doubtful; see the notes after them."], "notes_on_the_results": {"doubts": ["In rev-vdW-DF2 1 of 6 starts of Mo(CH2CHCH2)Cp(CO)2* didn't stay as they were. The lowest of those became Mo(CH2CHCH2)(CO)2* + (Cp)*, 6.07 eV above the given state, which may be short-lived.", "On PET-MAD 6 of 56 starts of Mo(CH2CHCH2)Cp(CO)2* broke up, so it may split where it reaches the slab, as most of those starts put it in a ready hole in the layer. Its state is only the lowest that stayed whole.", "Mo(CH2CHCH2)Cp(CO)2* on the clean face has a ring that lies on the slab, and holds its Mo by only one carbon, so it's well on the way to splitting.", "In rev-vdW-DF2 1 of 5 starts of Mo(CH2CHCH2)Cp(CO)2* on the clean face didn't stay as they were. The lowest of those became MoCp(CO)2* + CH2CHCH2*, 0.60 eV above the given state, which may be short-lived."]}, "run_times": ["a search for a fragment's layers with the learned potential PET-MAD (171 atoms): 4,834 s on 16 vCPUs (Intel Xeon).", "anneals by molecular dynamics, and relaxations with a learned potential, and not DFT (135 atoms): 93 s on one shared H100.", "relaxations with a learned potential, and not DFT (135 atoms): 2 s on one shared H100.", "rev-vdW-DF2 relaxation of a slab in our DFT code, 4 runs (135 atoms): 174 to 371 s each on 16 vCPUs (AMD EPYC, Intel Xeon).", "rev-vdW-DF2 single point on a slab in our DFT code, with a search for lower electronic states, 3 runs (135 atoms): 61 to 778 s each on 16 vCPUs (AMD EPYC).", "a search for a fragment's poses with the learned potential PET-MAD (122 atoms): 4,320 s on 16 vCPUs (Intel Xeon).", "a search for a step's saddles with the learned potential PET-MAD, 3 runs (122 to 158 atoms): 2,056 to 5,660 s each on 16 vCPUs (AMD EPYC).", "a search for a fragment's poses among spectators with the learned potential PET-MAD (158 atoms): 2,374 s on 16 vCPUs (Intel Xeon).", "rev-vdW-DF2 search for a saddle and its ends in our DFT code, with the learned potential PET-MAD choosing the steps (158 atoms): 39,036 s on 16 vCPUs (Intel Xeon).", "r²SCAN+rVV10 single point on a slab in our DFT code, with a search for lower electronic states, 2 runs (135 to 158 atoms): 407 to 567 s each on 16 vCPUs (AMD EPYC, Intel Xeon).", "optB88-vdW single point on a slab in our DFT code, with a search for lower electronic states, 2 runs (135 to 158 atoms): 78 to 91 s each on 16 vCPUs (AMD EPYC).", "RPBE single point on a slab in our DFT code, with a search for lower electronic states, 2 runs (135 to 158 atoms): 78 to 136 s each on 16 vCPUs (AMD EPYC, Intel Xeon).", "rev-vdW-DF2 relaxation of a held top in our DFT code, with the learned potential PET-MAD choosing the steps (158 atoms): 2,152 s on 16 vCPUs (Intel Xeon).", "a run of our DFT code that needed more memory, 5 runs (158 atoms): 309 to 6,340 s each on 16 vCPUs (AMD EPYC, Intel Xeon).", "rev-vdW-DF2 single point on a slab in our DFT code, with a search for lower electronic states (158 atoms): 551 s on 32 vCPUs (AMD EPYC).", "rev-vdW-DF2 force constants of an adsorbate by finite differences in our DFT code, 4 runs (158 atoms): 1,722 to 3,042 s each on 32 vCPUs (AMD EPYC, Intel Xeon)."]}